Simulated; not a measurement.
{"formula": "Nb3Ru", "space_group": "Cmcm", "property": "Mössbauer parameters", "of": {"nucleus": "99Ru"}, "method": {"name": "r²SCAN", "program": "dft", "known_error": "In our tests its isomer shifts missed 11 measured ones by 0.06 mm/s on average, of a range of 1.9."}, "notes": ["The parameters are for atoms at rest. Velocities are for the γ ray of 89.4 keV. The coupling is eQVzz, for the excited level's tabulated quadrupole moment Q of +231 mb (Stone, IAEA, INDC(NDS)-0833, 2021).", "The isomer shift is against Ru metal, from the density at the nucleus by a straight line that is fitted to the measured shifts of 11 sites. Four of those are complex ions, which we calculated in salts of our own choice. We haven't compared this nucleus's calculated couplings with measured ones."], "values": {"sites": {"Ru": {"isomer_shift_mm_per_s": 0.06, "quadrupole_coupling_mm_per_s": -0.33, "Vzz_1e21_V_per_m2": -4.21, "asymmetry": 0.02, "Vzz_axis": "along a"}}}, "structure": {"cell": {"a": 6.453, "b": 9.105, "c": 4.556}, "sites": [["Nb", "4c", 0, 0.1245, 0.25], ["Nb", "8g", 0.2478, 0.3754, 0.25], ["Ru", "4c", 0, 0.6254, 0.25]], "relaxed_in": "r²SCAN", "starting_structure": "a calculated one from the Alexandria database"}, "ground_state": {"method": "r²SCAN", "program": "dft", "energy_above_hull_meV_per_atom": 14, "magnetic_order": "none"}, "notes_on_the_results": {"notes": ["By Löwdin's projections, Ru's d orbitals hold 7.25 electrons, and dxy + dx²−y² − (dxz + dyz)/2 − dz² is −0.02, with z along the axis of Vzz. These counts move charge from anions to cations, so they compare only between sites with like neighbours, and to about 0.03 electron. A positive imbalance makes Vzz more positive, but uneven p orbitals, which aren't counted, often outweigh it.", "The remaining notes are on the crystal's structure and ground state.", "The crystal lies 14 meV per atom above another structure of this formula, one from OQMD in space group P4/mmm."]}, "run_times": {"this_property": ["r²SCAN single point with electric field gradients, 2 runs (8 atoms): 8 s (1,400 k-points) and 20 s (3,042 k-points) on 16 vCPUs (AMD EPYC).", "r²SCAN single point (8 atoms, 672 k-points): 40 s on 4 vCPUs (Intel Xeon).", "Together these used 10 vCPU-minutes."]}}